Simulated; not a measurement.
{"material": "amorphous Hf₇₇Zr₁₃Lu₅Si₅ oxide", "family": "amorphous high-κ oxides", "design": {"base": "Hf", "second": "Zr", "second_percent": 13, "third": "Lu", "third_percent": 5, "fourth": "Si", "fourth_percent": 5, "nitrogen": 0}, "nominal_atomic_percent": {"Hf": 25.88, "Lu": 1.68, "O": 66.39, "Si": 1.68, "Zr": 4.37}, "method": "The learned potential PET-MAD-S 1.6 cooled 6 melts of about 100 atoms (starting temperature 4000 to 4500 K) at 89 to 99 K/ps, with its pressure corrected to DFT's, to 45% of their starting temperature, and then to 300 K in a few ps. r²SCAN+rVV10 then relaxed each glass's atoms and volume at 0 K. Springs kept the hot anions from pairing. So fast a quench leaves more disorder than a real glass has, and the composition may really crystallise or unmix. VASP then calculated the cells in r²SCAN+rVV10 at one k-point, without spin. A cell counts as relaxed if no force is over 0.15 eV/Å. A learned potential proposes how the ions follow a strain or a field, and directions in which it slides are pinned. That can leave one cell's modulus a fifth too high. The moduli are Voigt's averages, an upper bound. Neighbours are counted within 1.32 times the cation's usual distance to its three nearest anions, and their means are over the cations. The mean bond length averages each kind of bond's median. The formation energy is from the elements' crystals and molecules, whose runs had their own cutoff and k-meshes, with no correction. The electrons' responses are plain r²SCAN's. The spectrum is of independent electrons on a finer mesh, with the empty bands raised by HSE06's shift. Tauc's line is fitted where α is 30,000 to 200,000 per cm, and no gap is given where it ends well below the cells' lowest transitions. The index is at 633 nm, from ε∞ in a finite field, with that spectrum's dispersion.", "check_against_measurements": {"summary": "Against measurements on dense films and bulk glasses of oxides and oxynitrides, this method's mean error, and its root-mean-square error in a change, were: density 1% low and 5% (45 cases); Young's modulus 18% low and 21% (29 cases); index 1% high and 3% (34 cases); dielectric constant κ 3% low and 37% (76 cases); Tauc gap 13% low and 23% (31 cases, and 1 with no value). Over amorphous materials of all sorts, they were 1% high and 2% for 50 bond lengths, and 1% high and 13% for 53 coordination numbers. No formation energy or thermal conductivity was compared.", "properties": {"density": {"bar": "met", "least_change_taken_as_resolved": "12%"}, "Young's modulus": {"bar": "missed, with an error in a change of 21% (23% among films), against a bar of 11% and 64% for predicting no change", "least_change_taken_as_resolved": "26%"}, "refractive index": {"bar": "missed, with an error in a change of 4.1% among films, against a bar of 3.5% and 19% for predicting no change", "least_change_taken_as_resolved": "7%"}, "dielectric constant κ": {"bar": "missed, with an error in a change of 37% (45% among films), against a bar of 15% and 90% for predicting no change", "least_change_taken_as_resolved": "57%"}, "Tauc gap": {"bar": "missed, with an error in a change of 23%, against a bar of 9% and 39% for predicting no change", "least_change_taken_as_resolved": "26%"}, "mean bond length": {"bar": "missed, with an error in a change of 2.7% among films, against a bar of 2% and 22% for predicting no change", "least_change_taken_as_resolved": "4%"}, "mean coordination number": {"bar": "missed, with an error in a change of 13% (15% among films), against a bar of 10% and 69% for predicting no change", "least_change_taken_as_resolved": "17%"}}}, "density_g_per_cm3": {"mean": 8.544, "standard_error": 0.088, "cells": 6}, "youngs_modulus_gpa": {"mean": 138.339, "standard_error": 9.611, "cells": 6}, "refractive_index": {"mean": 2.079, "standard_error": 0.008, "cells": 4}, "static_dielectric_constant": {"mean": 18.909, "standard_error": 0.395, "cells": 4}, "tauc_gap_ev": {"mean": 5.391, "standard_error": 0.031, "cells": 4}, "mean_coordination": {"mean": 6.302, "standard_error": 0.058, "cells": 6}, "mean_bond_length_angstrom": {"mean": 2.102, "standard_error": 0.005, "cells": 6}, "formation_energy_ev_per_atom": {"mean": -3.668, "standard_error": 0.014, "cells": 6}, "reuss_lower_bound_on_youngs_modulus_gpa": 111.88, "neighbours": {"Hf": {"O": {"number": 6.397, "median_distance_angstrom": 2.106}}, "Lu": {"O": {"number": 6.7, "median_distance_angstrom": 2.247}}, "O": {"Hf": {"number": 2.501, "median_distance_angstrom": 2.106}, "Lu": {"number": 0.168, "median_distance_angstrom": 2.247}, "Si": {"number": 0.103, "median_distance_angstrom": 1.636}, "Zr": {"number": 0.419, "median_distance_angstrom": 2.131}}, "Si": {"O": {"number": 4.1, "median_distance_angstrom": 1.636}}, "Zr": {"O": {"number": 6.423, "median_distance_angstrom": 2.131}}}, "spectrum": {"note": "Near and below the gap it includes the defect states that so fast a quench leaves.", "photon_energy_ev": [4.4, 4.9, 5.4, 5.9, 6.4, 6.9, 7.4, 7.9, 8.4], "epsilon_2": [0.0, 0.0, 0.039, 0.358, 1.22, 2.593, 4.038, 4.912, 5.225]}, "notes_on_the_results": {"remarks": ["HSE06's highest filled and lowest empty levels at Γ, which may be a defect's, lie 5.33, 5.19, 5.16, 5.47 eV apart in the cells. It puts the six levels on each side of the gap 1.14 eV further apart, on average, than r²SCAN does.", "Tauc's line is fitted to the cells' mean r²SCAN spectrum of independent electrons, raised by that much, where α is 30,000 to 200,000 cm⁻¹. α first reaches 10,000 cm⁻¹ at 5.55 eV and 100,000 cm⁻¹ at 6.25 eV.", "The cells' own indices are 2.092, 2.091, 2.060, 2.073, and those cells' mean density is 8.603 g/cm³."]}, "run_times": ["melt and quench on the learned potential PET-MAD-S 1.6 (with VASP's single points, to correct its pressure), 6 runs (98 to 101 atoms): 10,588 to 11,398 s each on 4 vCPUs (AMD EPYC).", "r²SCAN+rVV10 relaxation in VASP, 6 runs (98 to 101 atoms): 352 to 1,057 s each on 16 vCPUs (AMD EPYC, Intel Xeon).", "r²SCAN response to a field in VASP, 4 runs (99 to 101 atoms): 852 to 2,803 s each on 16 vCPUs (AMD EPYC, Intel Xeon).", "r²SCAN+rVV10 force constants in VASP, 4 runs (99 to 101 atoms): 622 to 1,097 s each on 16 vCPUs (AMD EPYC, Intel Xeon).", "r²SCAN+rVV10 elastic constants in VASP, 6 runs (98 to 101 atoms): 890 to 2,225 s each on 16 vCPUs (AMD EPYC, Intel Xeon).", "HSE06 levels in VASP, 4 runs (99 to 101 atoms): 296 to 463 s each on 16 vCPUs (AMD EPYC).", "r²SCAN optical spectrum in VASP, 4 runs (99 to 101 atoms): 591 to 1,159 s each on 16 vCPUs (AMD EPYC)."]}